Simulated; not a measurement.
{"material": "amorphous Zr₅₃La₂₆Ti₁₂Si₉ oxide", "nominal_atomic_percent": {"La": 9.06, "O": 65.16, "Si": 3.14, "Ti": 4.18, "Zr": 18.47}, "how_its_cells_were_made": "The learned potential PET-MAD-S 1.6 cooled 6 melts of about 100 atoms (starting temperature 3800 to 4400 K) at 83 to 98 K/ps, with its pressure corrected to DFT's, to 45% of their starting temperature, and then to 300 K in a few ps. VASP, in r²SCAN+rVV10 without spin, then relaxed each glass's atoms and volume at 0 K. Springs kept the hot anions from pairing. So fast a quench leaves more disorder than a real glass has, and the composition may really crystallise or unmix.", "cell": "Number 4 of 6. One cell's values scatter about the glass's.", "atoms_in_the_cell": {"La": 8, "O": 64, "Si": 4, "Ti": 4, "Zr": 18}, "structure": {"method": "A learned potential's quench, last relaxed in r²SCAN+rVV10 by our DFT code.", "cubic_cell_side_angstrom": 10.987, "positions_angstrom": {"La": [[8.32, 9.53, 5.12], [3.12, 3.42, 5.19], [1.36, 0.03, 7.16], [6.92, 4.39, 7.39], [8.22, 10.32, 10.22], [5.1, 9.51, 7.2], [10.61, 7.07, 7.5], [10.89, 3.79, 1.93]], "O": [[10.77, 1.82, 6.55], [7.85, 5.65, 2.42], [10.74, 2.16, 9.62], [10.62, 10.14, 5.68], [8.21, 5.8, 8.97], [3.95, 9.27, 2.99], [3.01, 7.17, 3.97], [4.19, 4.27, 3.17], [7.05, 2.22, 6.94], [5.14, 6.69, 2.6], [6.23, 8.7, 3.48], [4.53, 0.61, 0.85], [5.78, 9.94, 9.51], [1.5, 4.33, 3.86], [4.81, 7.84, 5.39], [7.04, 0.19, 3.42], [7.1, 2.66, 3.43], [4.39, 3.97, 8.29], [10.15, 5.38, 3.75], [8.62, 1.1, 5.26], [9.24, 3.51, 7.62], [1.91, 5.67, 1.51], [1.4, 6.83, 9.65], [6.28, 7.58, 8.55], [10.12, 0.27, 0.66], [7.64, 5.29, 4.9], [8.64, 7.59, 3.77], [1.86, 4.03, 9.87], [3.83, 3.34, 0.46], [3.32, 10.42, 8.54], [4.11, 6.15, 10.53], [3.57, 7.59, 8.3], [6.13, 9.07, 0.89], [8.8, 0.33, 8.2], [9.95, 5.56, 0.36], [8.68, 3.21, 1.17], [2.15, 2.55, 7.47], [1.33, 8.59, 7.56], [6.96, 3.58, 9.92], [8.84, 8.81, 1.21], [5.55, 3.58, 5.27], [2.71, 1.5, 9.84], [6.02, 4.25, 1.29], [9.48, 10.65, 3.2], [0.82, 10.56, 9.43], [0.88, 7.04, 5.52], [4.54, 0.86, 3.79], [0.87, 5.16, 7.74], [0.24, 7.59, 2.42], [1.39, 2.21, 0.85], [5.19, 1.52, 9.44], [6.83, 6.71, 0.22], [3.14, 5.63, 6.61], [8.89, 8.33, 9.25], [4.44, 1.48, 6.6], [8.32, 7.49, 6.89], [1.1, 10.56, 3.01], [1.79, 1.26, 4.92], [10.13, 2.19, 3.21], [0.71, 8.8, 0.22], [7.09, 0.94, 0.85], [3.62, 9.12, 10.77], [2.94, 9.73, 5.73], [6.46, 10.62, 5.95]], "Si": [[2.47, 2.82, 10.76], [7.89, 7.33, 8.46], [8.68, 5.97, 3.84], [4.64, 7.89, 3.72]], "Ti": [[8.84, 1.68, 7.05], [4.3, 10.88, 10.12], [3.91, 2.21, 8.14], [0.49, 0.93, 10.59]], "Zr": [[1.16, 6.27, 3.72], [5.84, 2.47, 0.17], [2.04, 8.82, 9.51], [6.22, 4.42, 3.51], [5.29, 7.85, 10.34], [8.41, 1.45, 2.41], [2.91, 5.52, 8.63], [7.33, 7.74, 1.99], [2.85, 10.75, 4.03], [3.99, 5.24, 1.44], [6.28, 1.49, 5.13], [5.56, 10.52, 2.31], [0.52, 6.79, 0.5], [10.74, 0.8, 4.55], [0.26, 3.31, 8.01], [7.92, 4.9, 0.14], [10.65, 9.53, 1.94], [2.77, 7.57, 6.13]]}}, "density": {"method": "The volume that VASP's r²SCAN+rVV10 gave after the learned potential's quench.", "known_error": "It was 4% from the measured density (root mean square) in 45 oxide glasses and dense films.", "g_per_cm3": 5.11}, "thermal_conductivity": {"method": "Calculated by the harmonic theory of Allen and Feldman, in r²SCAN+rVV10 without spin, by our plane-wave PAW DFT code. That relaxed the cell's atoms again at its volume, to 0.003 eV/Å, and found its force constants by perturbation theory, at 500 eV and Γ. They were interpolated to 4×4×4 wavevectors, with the long-ranged forces of the Born charges. A mode's diffusivity sums its couplings to the others by the heat flux, and we gave that sum's delta function a Gaussian's standard deviation of 1.1 meV, which is four spacings of the lower half of the modes. The modes have Bose–Einstein statistics, and the structure is frozen at every temperature. Anharmonicity, the long free paths of sound waves, any electrons' heat and a film's interfaces are left out.", "known_error": "It usually reads low, and it failed its check on films. For about 55 bulk oxide glasses at room temperature, it gave a median 0.8 of the measured value, and 0.65 to 1.1 for eight in ten. About a quarter of those were measured as diffusivities, which we multiplied by our own heat capacities. For 19 oxide and nitride films the median was 0.8 too, but that range was 0.5 to 1.6, and it predicted the changes between one laboratory's films no better than assuming none. In–Zn and In–Ga–Zn oxides read 0.45 to 0.75, and no oxide of Hf or Zr could be checked. Other temperatures are nearly unchecked, and the cold values can be much lower still, as Si₃N₄'s was at 100 K.", "at_300_k_w_per_m_k": 0.792, "along_x_y_and_z_at_300_k_w_per_m_k": [0.791, 0.844, 0.742], "by_temperature_w_per_m_k": {"100 K": 0.39, "150 K": 0.545, "200 K": 0.657, "250 K": 0.736, "300 K": 0.792, "400 K": 0.862, "500 K": 0.901, "600 K": 0.924}}, "dielectric_response": {"method": "Perturbation theory in r²SCAN+rVV10 by our DFT code, on a shifted 2×2×2 mesh, with the ions' part from the harmonic modes at Γ. One soft mode can dominate that part in a cell.", "known_error": "These weren't themselves checked against measurements. In 356 oxide cells both constants were a median 2% above those of a method in VASP, whose static constant erred by about 25% against measured oxides. That one was 1.6 to 1.8 times too high for five of nine films with much La or Zr, and only 0.4 to 0.6 of the four highest measured constants, those of Nb₂O₅, SrTa₂O₆, LaLuO₃ and a bismuth borate.", "electronic_dielectric_constant": 4.23, "static_dielectric_constant": 19.8, "mean_born_charges_e": {"La": 4.3, "O": -2.44, "Si": 3.41, "Ti": 4.34, "Zr": 5.03}}, "run_times": ["r²SCAN+rVV10 relaxation, perturbation theory with a field and Allen–Feldman sums in our DFT code (98 atoms): 477 s on 16 vCPUs (AMD EPYC)."]}